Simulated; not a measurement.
{"formula": "CsAgNpS3", "space_group": "Cmcm", "property": "lattice thermal conductivity", "of": {"temperature_K": 600}, "method": {"name": "the phonons' Boltzmann equation with three-phonon, four-phonon and isotope scattering but none by spins, and wave-like tunnelling between branches, on forces from r²SCAN+rVV10", "program": "The DFT code, phono3py 4.13 and FourPhonon 1.3, with our own scripts for the force constants", "known_error": "In our tests near 300 K, some in PBEsol, crystals that were too anharmonic for this method or had imaginary modes came out at 0.3 to 4 times the measured value."}, "notes": ["The forces are those of the ferromagnetic state that was calculated, at 0 K. Heat that the spins carry is left out, and so is their scattering of phonons. That scattering would lower the lattice's part, above all where the spins are disordered. In our test at 300 K, MnF₂, MnO and MnTe, and NiO and Fe₂O₃ with a U, came out at 0.7 to 1.4 times their measured conductivities, but Cr₂O₃ at 3.4 times.", "An element's sites are numbered in the order in which the structure lists them.", "Np is taken as one isotope, and the defects that radioactive decay leaves in a real crystal, which lower its conductivity, are left out.", "Wavevectors q are in the reciprocal axes of the conventional cell. After ≡ comes the shortest equivalent one.", "The vibrations are calculated without spin–orbit coupling, which can shift them with such heavy atoms.", "We haven't tested the vibrations of any compound of Np, Pu, Am or Cm against measurement.", "The remaining notes are on the crystal's structure and ground state.", "A partly filled 5f shell has several states in r²SCAN, and a calculation can end in one that is up to 0.1 eV per atom above the lowest, with another gap and another ranking of the magnetic orders.", "The ground state's moments on neptunium are the spins alone, without the orbital moments that spin–orbit coupling brings. The real moments on neptunium, and their order, may be quite different, or they may vanish.", "r²SCAN puts the filled 5f levels of neptunium too high and the empty ones too low, so the real gap may be much wider than r²SCAN's.", "r²SCAN+rVV10 can choose the wrong magnetic order, or give one to a crystal that really has none."], "caution": "Some of these results are doubtful; see the notes after them.", "values": {"conductivity_W_per_m_K": null}, "structure": {"cell": {"a": 4.102, "b": 15.105, "c": 10.474}, "sites": [["Cs", "4c", 0, 0.2589, 0.25], ["Ag", "4c", 0, 0.5447, 0.25], ["Np", "4a", 0, 0, 0], ["S", "4c", 0, 0.9456, 0.25], ["S", "8f", 0, 0.383, 0.5382]], "relaxed_in": "r²SCAN+rVV10", "starting_structure": "a measured one from the Crystallography Open Database"}, "ground_state": {"method": "r²SCAN+rVV10", "program": "dft", "energy_above_hull_meV_per_atom": 0, "magnetic_order": "ferromagnetic", "kind_of_order_is_decided_in_this_method": false}, "notes_on_the_results": {"notes": ["The conductivity isn't settled, since in displacements as large as thermal motion's at 600 K the cubic forces are 30.3% of the harmonic ones, and we trust force constants of the lattice at rest only up to 30%. Its phonons' widths are on average 3.9% of their frequencies. The fitted force constants give no imaginary phonon.", "The solution itself came to 1.20 W/(m K), as a mean over directions. That and the figures below may be far off, and count as no values. In our tests, crystals that were too anharmonic mostly came out at 0.4 to 0.9 times their measured conductivities, but CuI at 4 times. The force constants were fitted to the forces in 112 randomly displaced supercells, with Born charges found by perturbation theory with PBEsol+U, on the crystal as relaxed in that, with a U of 4 eV on Np.", "By direction, the solution came to 1.74 W/(m K) along a, 0.50 along b and 1.35 along c.", "The heat capacity is 1.51 MJ/(m³ K). In displacements as large as classical thermal motion's, the cubic forces are 30% of the harmonic ones. The strongest bonds set that figure, which says little of a loosely held atom. Over all the modes, most of which carry little heat, the phonons' widths are on average 3.9% of their frequencies. Four-phonon collisions make 20% of the scattering of those that carry the heat.", "Half of the heat is carried by phonons below 40 cm⁻¹, and nine tenths below 101, in a spectrum that reaches 298 and whose widest gap runs from 123 to 189. Half is carried by free paths of over 9.3 nm, in modes that hold 2.1% of the heat capacity. Half is carried by phonons that are faster than 1.6 km/s, and half by those that live longer than 7.0 ps. These medians follow whichever modes still carry the heat, so more scattering can raise them. Those figures are of the mean over directions. In the worst one, half of the heat is carried by modes that hold 0.48% of the heat capacity, and the carriers' velocities have a median component that way of 1.00 km/s, and their lifetimes a median of 9.2 ps. In the best, those are 1.9%, 1.3 km/s and 6.2 ps.", "By frequency, in steps of 20 cm⁻¹ from zero, the shares of the heat are 11, 40, 20, 11, 8 and 6%, with 4% above 120. By branch, counted from the lowest at each wavevector, the first 6 carry 13, 20, 26, 5, 4 and 2%, and the other 30 together 30%.", "These are the 8 modes with the largest shares of the heat on this mesh of 750 wavevectors, each with its number of equivalent wavevectors, its frequency, speed and lifetime, and their joint share: branch 3 at q = (1/15, 0, 0), ×2, 20 cm⁻¹, 3.6 km/s, 50 ps, 3.8%; branch 3 at q = (1/15, 1/5, 1/5), ×8, 33 cm⁻¹, 3.4 km/s, 11 ps, 2.3%; branch 3 at q = (0, 0, 1/5), ×2, 27 cm⁻¹, 3.9 km/s, 17 ps, 1.9%; branch 2 at q = (1/15, 0, 1/5), ×4, 21 cm⁻¹, 2.4 km/s, 30 ps, 1.9%; branch 2 at q = (0, 0, 1/5), ×2, 13 cm⁻¹, 2.1 km/s, 57 ps, 1.8%; branch 2 at q = (1/15, 0, 0), ×2, 12 cm⁻¹, 2.1 km/s, 66 ps, 1.8%; branch 3 at q = (1/15, 0, 1/5), ×4, 31 cm⁻¹, 3.5 km/s, 13 ps, 1.8%; branch 3 at q = (0, 1/5, 1/5), ×4, 29 cm⁻¹, 3.7 km/s, 11 ps, 1.7%. The modes nearest Γ also stand for the longer waves that the mesh misses, so their shares, and those of the lowest frequencies, depend on the mesh. The four-phonon rates are sampled at random, so the lifetime and share of a mode that is scattered mostly that way can be far off.", "It would be 33% higher without four-phonon scattering, the same with one isotope of each element, and 3% lower by relaxation times, which treat every collision as resisting the flow. Tunnelling between modes gives 9% of it, or 0.11 W/(m K), which is left out of the shares of the heat above. Our own correction for the longest sound waves, which phono3py's mesh samples poorly, gives 9% of the conductivity. In grains of 100 nm, whose walls scatter every phonon, it is 1.00 W/(m K), or 83% as much. That includes 0.11 W/(m K) of tunnelling, which was calculated again with the walls' scattering added to the modes' widths. Of the heat in those grains, tunnelling aside, half is carried below 45 cm⁻¹ and nine tenths below 108, and the lowest three branches carry 52%. With tunnelling, the conductivity within such a grain is 1.44 W/(m K) along a, 0.43 along b and 1.13 along c. Tunnelling isn't calculated again for the mean values without four-phonon scattering and with one isotope of each element, but is held at 0.11 W/(m K).", "By the fitted force constants, the lowest optical mode at Γ is 45 cm⁻¹, moving the atoms mostly along a, with 93% of its kinetic energy on Cs; and the lowest mode of the waves that double the cell, at the zone-boundary point q = (1, 0, 0) ≡ (0, 1, 0), is 27 cm⁻¹, moving the atoms mostly along c, with 55% of its kinetic energy on Np, 22% on Ag and 18% on S (10% on S2). Under 40 cm⁻¹ the fit can be off by tens of cm⁻¹, and can hide a weak instability. A mode can be low because its atoms are heavy, so these shares needn't show which atom is held most loosely.", "A separate calculation of its harmonic spectrum, by frozen waves, found no imaginary mode at its own wavevectors.", "The remaining notes are on the crystal's structure and ground state.", "The magnetic order is undecided, since the lowest states are too close to rank with confidence."]}, "run_times": {"this_property": ["Drawing of randomly displaced supercells: 1 s on 4 vCPUs (AMD EPYC).", "r²SCAN+rVV10 single point, 102 runs (spin-polarised): from 3.2 min (36 atoms, 2×2×2 k-mesh) to 39 min (60 atoms, 18 k-points) on 16 vCPUs, summing to 20 h.", "r²SCAN+rVV10 single point, 20 runs (spin-polarised): from 7.1 min (48 atoms, 2×2×2 k-mesh) to 94 min (60 atoms, 8 k-points) on 32 vCPUs, summing to 9.0 h.", "r²SCAN+rVV10 single point, with its SCF unconverged, 5 runs (60 atoms, spin-polarised): from 18 min (2×2×2 k-mesh) to 29 min (8 k-points) on 16 vCPUs (AMD EPYC), summing to 1.8 h.", "PBEsol+U single point, 5 runs (12 atoms, spin-polarised): from 12 s (20 k-points, light settings) to 70 s (120 k-points) on 4 vCPUs (AMD EPYC), summing to 2.5 min.", "PBEsol+U search for the lowest filling of the orbitals, 2 runs (12 atoms, 10 k-points, spin-polarised, light settings): 14 s to 2.5 min each on 4 vCPUs (AMD EPYC).", "PBEsol+U relaxation (12 atoms, 48 k-points, spin-polarised, 7 steps): 66 s on 16 vCPUs (AMD EPYC).", "PBEsol+U single point with band energies, 2 runs (12 atoms, 120 k-points, spin-polarised): 17 s (bands at 27 k-points) and 19 s (bands at 52 k-points) on 16 vCPUs (AMD EPYC).", "PBEsol+U DFPT permittivity and Born charges with their ground state (12 atoms, 80 k-points, 288-point k-mesh for the field's response in a reduced basis, spin-polarised): 7.6 min on 16 vCPUs (AMD EPYC).", "phono3py and FourPhonon, phonon Boltzmann transport with three-phonon scattering and randomly sampled four-phonon processes, after a fit of force constants to given forces (12 atoms, 750 three-phonon q-points): 3.5 min on 16 vCPUs (Intel Xeon).", "Together these used 640 vCPU-hours."]}}